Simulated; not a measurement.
{"material": "amorphous SiO₂/largely crystalline HfO₂ with an oxide layer of 50% B and 50% P", "family": "dipole layers between amorphous silica and largely crystalline hafnia", "design": {"dopant": "P", "codopant": "B", "share": 50}, "added_cations_1e14_per_cm2": {"B": 3.63, "P": 3.63}, "method": "Learned potentials made this structure. NEP89 quenched the two films, and PET-MAD relaxed them, and then, with every mass set to 25 u, melted the middle of the stack at 5000 K, held it at 3200 K for 4.5 ps, cooled it to 1400 K in 9 ps and then to 100 K, and relaxed it. r²SCAN at 500 eV (PAW, Γ point, dipole correction) then relaxed it for up to 12 steps, towards 0.12 eV/Å. Atoms tagged 0 stayed where the potentials put them, and those tagged 2 moved as one body. The undoped stacks' and crystalline oxides' values were calculated beforehand in the DFT code, with the same PAW files. A threshold shift is the vacuum step of a blank, which is the same stack with a layer of HfO₂, less this stack's. In trials with P alone, no chain of bonds joined the silica to the hafnia in 3 of 16 cells. The shift of such a cell is that of two separate faces with the oxide between them, and not of a bonded gate stack.", "check_against_measurements": "This method missed its check: for six elements, differences between mean shifts were 0.32 V off, where 0.25 was allowed and predicting no change gives 0.44. That supports a large change's direction, and not its size. The other quantities are unchecked. No measured shift was compared for B. No measured shift was compared for P.", "limits": "There is no silicon channel, gate metal or fixed charge, and the layer was put at the interface by hand. The potentials have no explicit long-range electrostatics. PET-MAD's energies favour large dipoles more than r²SCAN's do, so it probably exaggerates differences between layers. The slab's free faces can set its gap. The melt's height is fixed by an assumed volume for each oxide, which the added thickness mostly repeats.", "note": "This is one small glass. Its step scatters from glass to glass by 0.6 to 1.2 V, depending on the layer, so only the mean of many is a prediction. A state's shares are as the DFT code divides it among the atoms, and another division would give other shares.", "zero_of_the_shifts": "The blank only adds HfO₂ to HfO₂, which should shift nothing, yet its vacuum step lies 0.26 ± 0.05 V from that of the stack with no layer, for an unknown cause. So the zero of these shifts is unsure by about that much, and those from the blank were mostly more negative than the measured ones.", "threshold_shift_of_all_cells_V": {"mean": -0.343, "standard_error": 0.113, "cells": 126, "mean_from_the_stack_with_no_layer": -0.078}, "r2SCAN": {"vacuum_step_hafnia_less_silica_eV": -1.119, "slab_gap_eV": 4.357, "highest_filled_state_shares": {"Si": 0.0, "O": 0.95, "Hf": 0.04, "P": 0.0, "B": 0.01}, "lowest_empty_state_shares": {"Si": 0.0, "O": 0.39, "Hf": 0.6, "P": 0.0, "B": 0.01}, "threshold_shift_V": -0.273, "largest_force_left_eV_per_angstrom": 0.554, "dopants": {"B": {"effective_coordination_number": 2.97, "oxygen_bond_angstrom": 1.376, "share_of_its_oxygens_on_Si": 0.17, "share_of_its_oxygens_on_Hf": 0.83}, "P": {"effective_coordination_number": 3.94, "oxygen_bond_angstrom": 1.539, "share_of_its_oxygens_on_Si": 0.13, "share_of_its_oxygens_on_Hf": 0.8}}, "Si_O_Si_bridges": 46, "oxygens_on_one_Si": 4, "O_O_bonds": 0}, "structure_from_the_learned_potentials": {"cell_angstrom": [10.5, 10.5, 29.0], "elements": "Si O O O O O O O O O Si Si O Si O O O O O Si O O Si Si Si O O Si O O O O O Si Si Si Si O O O Si O Si O O Si O Si O O O O O O O Si Si O O Si O Si Si O O Si O O O O O Si Hf Hf O Hf Hf O O O Hf O Hf O O O O O O O O O O O Hf Hf O O O O O O O O O O O Hf O O O Hf O Hf Hf O Hf O O Hf O Hf Hf O O Hf O O Hf O O Hf Hf O Hf O O O Hf O Hf O O Hf O P P O O O B O O B O O O O O O O P B B O O P O", "tags": "010010000000111110100001100110100011110101010110101010110010011000011110111212122212222222211122112221121221121212111212122211122111212111121221111111111111111111111111", "positions_angstrom": [[1.001, 0.464, 6.021], [0.759, 9.202, 9.706], [0.733, 9.462, 5.395], [10.414, 1.648, 5.68], [2.687, 8.604, 11.461], [9.079, 9.995, 8.359], [3.467, 5.588, 7.234], [7.79, 6.24, 5.033], [2.524, 7.428, 5.408], [0.857, 7.606, 7.346], [3.625, 1.691, 6.485], [9.263, 5.832, 5.616], [8.49, 9.266, 15.35], [3.893, 9.02, 12.433], [6.756, 0.973, 11.844], [7.77, 3.404, 12.051], [6.842, 5.619, 12.48], [1.061, 4.887, 7.583], [0.987, 0.002, 11.969], [0.24, 6.236, 7.976], [2.949, 3.075, 6.972], [9.174, 3.035, 7.713], [0.988, 7.881, 5.744], [7.889, 4.853, 11.395], [2.15, 4.011, 11.011], [4.939, 6.402, 5.085], [7.831, 2.153, 5.655], [0.345, 1.374, 11.35], [10.475, 6.457, 9.525], [4.55, 7.909, 7.166], [4.78, 1.506, 10.211], [6.599, 3.22, 7.713], [0.977, 0.293, 7.627], [2.572, 4.368, 7.846], [7.968, 1.946, 11.402], [0.07, 10.388, 8.859], [0.086, 6.322, 11.122], [7.253, 9.028, 10.214], [10.41, 6.859, 5.024], [5.22, 8.205, 11.927], [3.802, 6.824, 6.2], [7.964, 2.164, 9.795], [9.294, 2.764, 6.089], [7.761, 4.685, 9.743], [5.089, 1.95, 5.817], [5.725, 8.441, 10.407], [2.621, 4.051, 9.441], [7.906, 3.385, 8.69], [1.27, 2.695, 11.451], [3.947, 0.714, 7.719], [4.267, 0.074, 12.401], [9.305, 6.053, 7.24], [0.08, 1.202, 9.774], [6.349, 5.993, 7.195], [1.317, 5.338, 11.397], [5.157, 1.291, 11.807], [7.565, 9.588, 8.689], [6.233, 4.165, 5.258], [0.262, 7.786, 11.803], [6.339, 5.727, 5.589], [6.504, 0.295, 8.463], [4.954, 0.435, 8.973], [1.151, 9.037, 11.264], [2.498, 0.951, 5.574], [7.126, 8.416, 7.67], [6.422, 2.822, 6.126], [9.533, 4.225, 5.364], [9.237, 5.664, 11.687], [5.664, 7.104, 9.491], [3.469, 4.026, 11.9], [4.687, 9.488, 9.686], [5.906, 7.376, 7.9], [1.875, 2.808, 19.701], [8.728, 2.819, 19.753], [9.376, 1.45, 12.016], [8.815, 7.064, 23.548], [5.326, 8.248, 19.812], [1.811, 8.318, 21.963], [2.189, 10.034, 18.285], [1.815, 0.343, 22.158], [3.564, 9.73, 22.447], [5.314, 8.318, 21.965], [8.988, 8.294, 19.704], [0.067, 5.914, 23.971], [3.564, 3.107, 23.918], [8.814, 5.591, 22.162], [0.064, 8.354, 23.92], [5.312, 3.067, 21.962], [7.06, 3.106, 23.917], [7.064, 8.356, 23.923], [3.565, 0.667, 23.972], [1.334, 8.853, 15.424], [6.975, 4.446, 20.298], [0.777, 4.754, 15.379], [3.564, 4.479, 22.447], [0.064, 9.728, 22.45], [10.228, 6.728, 20.174], [2.042, 6.651, 19.372], [0.065, 3.105, 23.916], [7.063, 0.666, 23.976], [1.815, 3.068, 21.962], [7.096, 9.38, 20.236], [10.493, 9.548, 20.405], [3.565, 5.916, 23.974], [1.756, 3.055, 17.801], [8.813, 8.318, 21.965], [5.316, 0.342, 22.158], [9.651, 4.944, 16.324], [8.462, 9.419, 18.041], [5.313, 5.593, 22.158], [3.603, 9.107, 20.344], [7.064, 9.729, 22.452], [4.904, 2.493, 12.831], [1.816, 7.063, 23.545], [5.185, 3.124, 19.835], [5.892, 1.329, 17.264], [7.062, 0.258, 18.565], [8.813, 0.342, 22.162], [3.11, 3.35, 14.166], [5.315, 1.814, 23.545], [0.151, 8.295, 18.261], [8.814, 1.814, 23.547], [5.314, 7.064, 23.548], [7.062, 5.917, 23.972], [3.537, 5.183, 16.544], [4.867, 6.546, 16.642], [8.588, 1.618, 18.076], [0.065, 0.666, 23.972], [1.815, 1.815, 23.545], [3.536, 4.119, 20.315], [0.018, 2.073, 19.948], [1.674, 8.687, 19.674], [7.063, 4.48, 22.447], [0.31, 5.625, 17.887], [0.065, 4.479, 22.446], [8.517, 4.597, 18.623], [6.945, 1.755, 19.957], [5.586, 3.617, 17.903], [3.787, 0.452, 17.663], [1.817, 5.593, 22.155], [10.165, 9.273, 16.641], [3.56, 8.357, 23.917], [8.813, 3.068, 21.963], [2.414, 3.762, 16.002], [4.981, 6.79, 18.579], [7.912, 7.879, 15.549], [7.036, 5.79, 14.034], [3.781, 1.702, 19.366], [3.4, 8.594, 13.931], [10.243, 0.719, 16.63], [5.214, 2.54, 17.158], [6.643, 7.75, 16.359], [3.53, 7.962, 16.28], [7.679, 5.349, 19.432], [9.504, 2.99, 16.444], [9.084, 7.077, 16.178], [0.662, 4.537, 20.098], [7.593, 7.304, 14.098], [5.269, 9.681, 18.355], [3.342, 10.362, 15.713], [3.978, 2.336, 16.612], [0.706, 5.892, 19.324], [9.488, 1.778, 17.005], [3.793, 3.299, 13.03], [5.707, 5.761, 14.758], [7.572, 6.7, 19.522], [2.852, 8.971, 15.353], [8.101, 4.951, 14.718]]}, "structure_after_r2SCAN": {"cell_angstrom": [10.5, 10.5, 29.0], "elements": "Si O O O O O O O O O Si Si O Si O O O O O Si O O Si Si Si O O Si O O O O O Si Si Si Si O O O Si O Si O O Si O Si O O O O O O O Si Si O O Si O Si Si O O Si O O O O O Si Hf Hf O Hf Hf O O O Hf O Hf O O O O O O O O O O O Hf Hf O O O O O O O O O O O Hf O O O Hf O Hf Hf O Hf O O Hf O Hf Hf O O Hf O O Hf O O Hf Hf O Hf O O O Hf O Hf O O Hf O P P O O O B O O B O O O O O O O P B B O O P O", "tags": "010010000000111110100001100110100011110101010110101010110010011000011110111212122212222222211122112221121221121212111212122211122111212111121221111111111111111111111111", "positions_angstrom": [[1.001, 0.464, 6.021], [0.777, 9.232, 9.743], [0.733, 9.462, 5.395], [10.414, 1.648, 5.68], [2.675, 8.67, 11.582], [9.079, 9.995, 8.359], [3.467, 5.588, 7.234], [7.79, 6.24, 5.033], [2.524, 7.428, 5.408], [0.857, 7.606, 7.346], [3.625, 1.691, 6.485], [9.263, 5.832, 5.616], [8.59, 9.942, 14.744], [3.981, 9.036, 12.432], [6.815, 1.037, 11.886], [7.604, 3.548, 12.001], [7.08, 5.993, 12.188], [1.061, 4.887, 7.583], [0.882, 0.033, 11.992], [0.24, 6.236, 7.976], [2.949, 3.075, 6.972], [9.174, 3.035, 7.713], [0.988, 7.881, 5.744], [8.003, 4.931, 11.288], [2.262, 4.019, 10.965], [4.939, 6.402, 5.085], [7.831, 2.153, 5.655], [0.348, 1.452, 11.354], [10.561, 6.461, 9.535], [4.55, 7.909, 7.166], [4.831, 1.524, 10.203], [6.599, 3.22, 7.713], [0.977, 0.293, 7.627], [2.572, 4.368, 7.846], [7.966, 2.075, 11.438], [0.072, 10.395, 8.871], [0.239, 6.291, 11.127], [7.262, 9.028, 10.209], [10.41, 6.859, 5.024], [5.243, 8.176, 11.882], [3.802, 6.824, 6.2], [7.959, 2.207, 9.822], [9.294, 2.764, 6.089], [7.853, 4.743, 9.655], [5.089, 1.95, 5.817], [5.739, 8.432, 10.377], [2.648, 4.02, 9.396], [7.906, 3.385, 8.69], [1.36, 2.715, 11.401], [3.947, 0.714, 7.719], [4.336, 0.08, 12.321], [9.305, 6.053, 7.24], [0.033, 1.207, 9.794], [6.349, 5.993, 7.195], [1.548, 5.404, 11.382], [5.211, 1.32, 11.802], [7.565, 9.588, 8.689], [6.233, 4.165, 5.258], [0.288, 7.764, 11.818], [6.339, 5.727, 5.589], [6.504, 0.295, 8.463], [4.96, 0.441, 8.973], [1.14, 9.064, 11.312], [2.498, 0.951, 5.574], [7.126, 8.416, 7.67], [6.422, 2.822, 6.126], [9.533, 4.225, 5.364], [9.483, 5.43, 11.635], [5.672, 7.089, 9.48], [3.706, 3.973, 11.653], [4.695, 9.484, 9.668], [5.906, 7.376, 7.9], [2.363, 3.646, 19.182], [9.258, 3.746, 19.154], [9.415, 1.72, 12.06], [9.303, 8.021, 22.919], [5.78, 9.2, 19.196], [2.299, 9.275, 21.335], [2.631, 11.166, 17.811], [2.302, 1.3, 21.53], [4.052, 10.687, 21.819], [5.802, 9.275, 21.337], [9.448, 9.228, 19.102], [0.555, 6.871, 23.343], [4.052, 4.064, 23.29], [9.302, 6.548, 21.533], [0.552, 9.311, 23.292], [5.8, 4.024, 21.334], [7.548, 4.063, 23.289], [7.551, 9.313, 23.294], [4.053, 1.624, 23.343], [1.75, 9.506, 15.175], [7.48, 5.411, 19.656], [1.027, 5.795, 14.716], [4.052, 5.436, 21.818], [0.552, 10.686, 21.821], [10.664, 7.63, 19.556], [2.478, 7.567, 18.789], [0.552, 4.062, 23.288], [7.551, 1.624, 23.348], [2.302, 4.026, 21.334], [7.571, 10.354, 19.63], [10.979, 10.469, 19.781], [4.053, 6.873, 23.346], [2.164, 3.858, 17.301], [9.301, 9.275, 21.337], [5.804, 1.3, 21.529], [9.995, 5.804, 15.821], [8.825, 10.315, 17.423], [5.801, 6.55, 21.53], [4.073, 10.039, 19.715], [7.551, 10.686, 21.823], [4.902, 2.464, 12.892], [2.303, 8.02, 22.917], [5.666, 4.108, 19.204], [6.314, 2.563, 16.897], [7.504, 1.246, 17.991], [9.301, 1.299, 21.534], [2.905, 3.489, 13.811], [5.802, 2.771, 22.917], [0.564, 9.233, 17.649], [9.302, 2.771, 22.918], [5.801, 8.021, 22.919], [7.55, 6.874, 23.343], [3.612, 5.997, 15.822], [5.172, 6.969, 16.394], [9.101, 2.516, 17.472], [0.552, 1.623, 23.344], [2.303, 2.772, 22.917], [4.021, 5.058, 19.705], [0.497, 2.929, 19.418], [2.146, 9.64, 19.018], [7.55, 5.437, 21.818], [0.784, 6.499, 17.293], [0.553, 5.436, 21.818], [8.952, 5.486, 17.927], [7.463, 2.746, 19.384], [5.766, 4.906, 17.185], [4.251, 1.419, 17.047], [2.305, 6.55, 21.527], [10.378, 10.008, 15.994], [4.048, 9.314, 23.289], [9.301, 4.025, 21.335], [2.453, 4.546, 15.43], [5.403, 7.543, 18.28], [8.044, 8.565, 15.057], [7.285, 6.3, 13.713], [4.299, 2.663, 18.822], [3.78, 8.666, 13.992], [10.568, 1.443, 15.909], [5.509, 3.67, 16.571], [6.778, 8.411, 15.866], [3.851, 8.618, 16.405], [8.161, 6.284, 18.759], [10.285, 3.815, 15.925], [9.266, 7.862, 15.731], [1.1, 5.427, 19.503], [7.766, 7.836, 13.656], [5.753, 10.667, 17.728], [3.891, 10.836, 15.304], [4.347, 3.28, 15.982], [1.159, 6.797, 18.731], [10.023, 2.584, 16.407], [3.828, 3.322, 12.863], [5.996, 6.209, 14.475], [8.093, 7.63, 18.818], [3.272, 9.438, 15.265], [8.42, 5.547, 14.376]]}, "run_times": ["melt and quench of 2 cells with the learned potential PET-MAD, 64 runs (168 atoms): 2,124 to 6,098 s each on 4 vCPUs (AMD EPYC, Intel Xeon).", "r²SCAN relaxation, 128 runs (168 atoms): 118 to 1,279 s each on 16 vCPUs (AMD EPYC, Intel Xeon).", "HSE06 single point, 4 runs (168 atoms): 417 to 1,063 s each on 16 vCPUs (AMD EPYC, Intel Xeon)."]}